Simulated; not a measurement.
{"material": "amorphous SiO₂/largely crystalline HfO₂ with an oxide layer of 75% Sm and 25% Ga", "family": "dipole layers between amorphous silica and largely crystalline hafnia", "design": {"dopant": "Sm", "codopant": "Ga", "share": 25}, "added_cations_1e14_per_cm2": {"Ga": 1.81, "Sm": 5.44}, "method": "Learned potentials made this structure. NEP89 quenched the two films, and PET-MAD relaxed them, and then, with every mass set to 25 u, melted the middle of the stack at 5000 K, held it at 3200 K for 4.5 ps, cooled it to 1400 K in 9 ps and then to 100 K, and relaxed it. r²SCAN in our DFT code at 500 eV (PAW, Γ point, dipole correction) then relaxed it for up to 12 steps, towards 0.12 eV/Å. Atoms tagged 0 stayed where the potentials put them, and those tagged 2 moved as one body. The undoped stacks' and crystalline oxides' values were calculated beforehand in our DFT code, with the same PAW files. A threshold shift is the vacuum step of a blank, which is the same stack with a layer of HfO₂, less this stack's. The learned potential is poor for open 4f shells, so it melted Y in place of Sm, and only the DFT relaxation tells the two apart. There Sm is trivalent, with its 4f electrons held in the core, so their levels are left out of the gap.", "check_against_measurements": "This method missed its check: for six elements, differences between mean shifts were 0.32 V off, where 0.25 was allowed and predicting no change gives 0.44. That supports a large change's direction, and not its size. The other quantities are unchecked. No measured shift was compared for Ga. No measured shift was compared for Sm.", "limits": "There is no silicon channel, gate metal or fixed charge, and the layer was put at the interface by hand. The potentials have no explicit long-range electrostatics. PET-MAD's energies favour large dipoles more than r²SCAN's do, so it probably exaggerates differences between layers. The slab's free faces can set its gap. The melt's height is fixed by an assumed volume for each oxide, which the added thickness mostly repeats.", "note": "This is one small glass. Its step scatters from glass to glass by 0.6 to 1.2 V, depending on the layer, so only the mean of many is a prediction. A state's shares are as our DFT code divides it among the atoms, and another division would give other shares.", "caution": "Some of these results are doubtful; see the notes after them.", "zero_of_the_shifts": "The blank only adds HfO₂ to HfO₂, which should shift nothing, yet its vacuum step lies 0.26 ± 0.05 V from that of the stack with no layer, for an unknown cause. So the zero of these shifts is unsure by about that much, and those from the blank were mostly more negative than the measured ones.", "threshold_shift_of_all_cells_V": {"mean": -0.354, "standard_error": 0.072, "cells": 126, "mean_from_the_stack_with_no_layer": -0.102}, "r2SCAN": {"vacuum_step_hafnia_less_silica_eV": -1.114, "slab_gap_eV": 4.576, "highest_filled_state_shares": {"O": 0.95, "Si": 0.0, "Hf": 0.05, "Sm": 0.0, "Ga": 0.0}, "lowest_empty_state_shares": {"O": 0.4, "Si": 0.0, "Hf": 0.59, "Sm": 0.01, "Ga": 0.0}, "threshold_shift_V": -0.566, "largest_force_left_eV_per_angstrom": 0.069, "dopants": {"Ga": {"effective_coordination_number": 3.75, "oxygen_bond_angstrom": 1.83, "share_of_its_oxygens_on_Si": 0.57, "share_of_its_oxygens_on_Hf": 0.14}, "Sm": {"effective_coordination_number": 5.41, "oxygen_bond_angstrom": 2.318, "share_of_its_oxygens_on_Si": 0.56, "share_of_its_oxygens_on_Hf": 0.4}}, "Si_O_Si_bridges": 41, "oxygens_on_one_Si": 14, "O_O_bonds": 0}, "structure_from_the_learned_potentials": {"cell_angstrom": [10.5, 10.5, 29.0], "elements": "O O Si O O Si O Si Si O O O Si O O O O O O O O O O Si O O O O O Si Si O Si Si O O O O Si O O O O Si Si O Si Si Si O O Si Si O Si O O O Si O O O Si O Si O O Si O O O Si O O Hf O O O Hf O Hf O O O O O O Hf O O Hf O O O O O Hf O Hf O Hf O Hf O Hf Hf O Hf Hf Hf O Hf O O Hf O O Hf O Hf O Hf O O O O O O O O Hf Hf O Hf O O O O Hf O Hf O O O O O O O O Sm O O Sm Sm O Ga O Sm Sm O Ga O O Sm", "tags": "10111001000001111011110001100110010111100010001010000010110100100001101012122121121112211211112112221122221222212121212211221221111211122221121211111111111111111111", "positions_angstrom": [[6.786, 7.51, 11.49], [4.267, 9.809, 8.891], [3.184, 1.672, 11.727], [1.339, 0.478, 15.214], [2.109, 0.97, 12.73], [1.011, 0.326, 6.844], [6.202, 9.382, 6.971], [7.847, 10.496, 12.213], [4.406, 6.244, 7.312], [1.91, 1.123, 5.742], [3.037, 5.492, 7.703], [6.726, 3.792, 5.283], [10.164, 8.204, 6.731], [1.08, 6.431, 10.193], [6.334, 9.824, 12.644], [5.684, 7.705, 13.978], [8.42, 3.796, 11.591], [7.624, 4.59, 7.701], [2.072, 9.178, 10.428], [2.548, 7.138, 14.406], [2.963, 3.245, 12.033], [2.902, 1.184, 10.212], [8.337, 10.475, 7.961], [10.288, 6.881, 9.272], [7.386, 8.302, 9.01], [1.941, 4.055, 9.485], [8.422, 9.521, 11.058], [5.408, 3.419, 7.565], [9.9, 5.67, 8.267], [5.712, 8.251, 12.447], [9.174, 5.601, 15.162], [10.489, 1.35, 7.549], [3.357, 1.663, 6.269], [1.516, 4.916, 10.777], [8.288, 2.269, 6.629], [0.349, 4.196, 11.58], [2.496, 5.543, 11.976], [2.015, 4.197, 14.439], [7.926, 8.096, 10.498], [9.252, 4.658, 5.779], [2.946, 2.609, 7.55], [0.332, 9.541, 6.118], [4.205, 8.284, 11.994], [2.288, 4.052, 7.878], [7.985, 3.82, 6.311], [8.599, 2.178, 9.265], [7.767, 2.728, 10.572], [4.647, 9.438, 7.35], [2.764, 10.219, 9.457], [0.233, 6.815, 6.096], [1.908, 10.267, 8.068], [6.268, 4.406, 8.554], [8.918, 1.454, 7.868], [4.84, 5.424, 5.947], [2.059, 10.399, 13.91], [10.433, 8.205, 8.345], [9.52, 5.402, 13.555], [6.516, 3.607, 9.944], [7.622, 9.087, 7.624], [9.171, 7.075, 10.427], [4.16, 0.255, 6.497], [5.475, 5.844, 8.521], [9.638, 4.015, 12.652], [4.175, 7.852, 7.103], [10.364, 5.351, 6.734], [8.543, 8.26, 6.572], [1.026, 4.237, 6.877], [3.059, 4.436, 13.174], [4.486, 4.887, 13.686], [4.233, 2.712, 5.353], [7.486, 1.42, 11.519], [5.255, 3.833, 5.968], [7.664, 5.037, 15.391], [6.763, 0.733, 23.657], [7.112, 2.509, 19.623], [6.766, 4.232, 23.667], [1.512, 0.73, 23.657], [10.131, 4.563, 16.086], [2.808, 9.473, 23.288], [3.218, 9.57, 18.017], [7.041, 5.985, 19.594], [9.534, 2.48, 21.898], [5.676, 0.726, 20.104], [1.117, 9.156, 13.499], [5.706, 9.541, 18.135], [9.205, 7.732, 23.709], [6.812, 5.979, 21.705], [4.438, 4.159, 18.238], [5.676, 4.166, 19.966], [6.808, 9.482, 21.7], [1.868, 5.908, 19.55], [0.425, 0.728, 19.914], [2.932, 7.64, 19.609], [8.475, 6.005, 18.06], [6.812, 2.489, 21.703], [0.485, 2.549, 17.926], [9.652, 4.305, 18.346], [1.56, 5.976, 21.705], [2.81, 2.476, 23.291], [6.764, 7.734, 23.658], [7.097, 9.483, 19.585], [8.402, 2.686, 17.898], [8.06, 9.479, 23.283], [4.28, 9.475, 21.898], [0.146, 0.73, 22.183], [8.061, 2.478, 23.287], [5.625, 6.024, 18.148], [8.06, 5.979, 23.29], [2.809, 5.974, 23.292], [0.145, 7.729, 22.184], [3.954, 7.726, 23.715], [4.392, 0.701, 18.514], [3.958, 4.225, 23.717], [8.202, 0.761, 19.667], [5.394, 7.727, 22.187], [0.406, 7.765, 20.03], [4.283, 5.977, 21.904], [9.64, 0.683, 18.185], [1.512, 7.726, 23.66], [0.149, 4.23, 22.188], [5.692, 7.766, 20.038], [1.781, 9.475, 19.515], [9.205, 0.727, 23.708], [9.532, 9.48, 21.892], [5.834, 2.249, 18.069], [3.953, 0.721, 23.71], [1.563, 2.486, 21.704], [0.433, 9.423, 17.95], [0.406, 4.242, 19.974], [3.019, 5.62, 17.682], [4.501, 7.859, 18.287], [5.399, 4.229, 22.191], [5.171, 4.007, 16.355], [1.818, 2.463, 19.536], [8.471, 9.389, 17.955], [4.285, 2.479, 21.904], [1.558, 9.477, 21.701], [9.208, 4.228, 23.711], [5.394, 0.727, 22.185], [8.204, 7.733, 19.877], [9.622, 7.723, 18.425], [1.516, 4.229, 23.666], [8.738, 10.381, 13.515], [9.533, 5.979, 21.901], [3.271, 2.39, 18.022], [9.716, 7.115, 15.586], [2.936, 0.719, 19.918], [9.461, 0.925, 16.186], [3.656, 9.98, 14.277], [0.466, 2.486, 15.429], [8.22, 4.254, 19.851], [2.946, 4.201, 19.8], [5.616, 5.796, 15.299], [6.924, 2.718, 16.142], [6.056, 1.178, 15.078], [3.977, 8.192, 14.724], [0.517, 6.095, 18.032], [1.642, 5.897, 15.941], [2.132, 7.806, 12.002], [9.795, 2.817, 13.692], [5.204, 0.562, 13.698], [4.551, 7.553, 16.304], [4.666, 1.34, 12.206], [9.925, 9.591, 15.059]]}, "structure_after_r2SCAN": {"cell_angstrom": [10.5, 10.5, 29.0], "elements": "O O Si O O Si O Si Si O O O Si O O O O O O O O O O Si O O O O O Si Si O Si Si O O O O Si O O O O Si Si O Si Si Si O O Si Si O Si O O O Si O O O Si O Si O O Si O O O Si O O Hf O O O Hf O Hf O O O O O O Hf O O Hf O O O O O Hf O Hf O Hf O Hf O Hf Hf O Hf Hf Hf O Hf O O Hf O O Hf O Hf O Hf O O O O O O O O Hf Hf O Hf O O O O Hf O Hf O O O O O O O O Sm O O Sm Sm O Ga O Sm Sm O Ga O O Sm", "tags": "10111001000001111011110001100110010111100010001010000010110100100001101012122121121112211211112112221122221222212121212211221221111211122221121211111111111111111111", "positions_angstrom": [[6.867, 7.462, 11.46], [4.267, 9.809, 8.891], [3.27, 1.682, 11.732], [1.448, 0.282, 15.234], [2.182, 1.198, 12.89], [1.011, 0.326, 6.844], [6.202, 9.382, 6.971], [7.836, 10.519, 12.136], [4.406, 6.244, 7.312], [1.91, 1.123, 5.742], [3.037, 5.492, 7.703], [6.726, 3.792, 5.283], [10.164, 8.204, 6.731], [1.071, 6.349, 10.141], [6.34, 9.794, 12.472], [5.822, 7.788, 13.952], [8.456, 3.865, 11.529], [7.624, 4.59, 7.701], [2.066, 9.224, 10.381], [2.422, 7.238, 14.135], [3.28, 3.276, 11.889], [2.9, 1.189, 10.24], [8.337, 10.475, 7.961], [10.288, 6.881, 9.272], [7.386, 8.302, 9.01], [1.955, 3.986, 9.46], [8.471, 9.554, 11.003], [5.408, 3.419, 7.565], [9.9, 5.67, 8.267], [5.777, 8.21, 12.379], [9.45, 5.545, 15.048], [10.489, 1.35, 7.549], [3.357, 1.663, 6.269], [1.531, 4.849, 10.73], [8.288, 2.269, 6.629], [0.439, 4.024, 11.539], [2.542, 5.485, 11.858], [2.246, 4.11, 14.251], [7.969, 8.118, 10.481], [9.252, 4.658, 5.779], [2.946, 2.609, 7.55], [0.332, 9.541, 6.118], [4.254, 8.133, 11.982], [2.288, 4.052, 7.878], [7.985, 3.82, 6.311], [8.599, 2.178, 9.265], [7.777, 2.763, 10.555], [4.647, 9.438, 7.35], [2.776, 10.256, 9.441], [0.233, 6.815, 6.096], [1.908, 10.267, 8.068], [6.268, 4.406, 8.554], [8.918, 1.454, 7.868], [4.84, 5.424, 5.947], [2.084, 10.374, 13.832], [10.433, 8.205, 8.345], [9.786, 5.443, 13.419], [6.512, 3.623, 9.945], [7.622, 9.087, 7.624], [9.22, 7.104, 10.448], [4.16, 0.255, 6.497], [5.475, 5.844, 8.521], [9.69, 4.014, 12.584], [4.175, 7.852, 7.103], [10.364, 5.351, 6.734], [8.543, 8.26, 6.572], [1.026, 4.237, 6.877], [3.258, 4.466, 13.008], [4.593, 5.112, 13.553], [4.233, 2.712, 5.353], [7.481, 1.471, 11.503], [5.255, 3.833, 5.968], [7.98, 4.902, 15.194], [7.063, 0.592, 23.345], [7.421, 2.396, 19.332], [7.066, 4.091, 23.355], [1.812, 0.59, 23.345], [10.438, 4.52, 15.91], [3.108, 9.332, 22.976], [3.489, 9.423, 17.726], [7.328, 5.867, 19.27], [9.833, 2.339, 21.586], [5.96, 0.539, 19.772], [1.027, 9.319, 13.239], [5.986, 9.335, 17.774], [9.505, 7.591, 23.397], [7.111, 5.838, 21.393], [4.772, 3.912, 17.92], [6.0, 4.066, 19.618], [7.108, 9.341, 21.388], [2.223, 5.694, 19.31], [0.724, 0.603, 19.633], [3.206, 7.491, 19.324], [8.78, 5.862, 17.792], [7.112, 2.348, 21.391], [0.785, 2.418, 17.642], [9.959, 4.192, 18.115], [1.86, 5.836, 21.393], [3.11, 2.335, 22.979], [7.064, 7.592, 23.346], [7.366, 9.345, 19.249], [8.719, 2.595, 17.698], [8.36, 9.338, 22.971], [4.58, 9.334, 21.586], [0.446, 0.589, 21.871], [8.36, 2.337, 22.975], [5.972, 5.962, 17.716], [8.36, 5.838, 22.978], [3.109, 5.833, 22.98], [0.445, 7.588, 21.872], [4.253, 7.585, 23.403], [4.702, 0.542, 18.155], [4.258, 4.084, 23.405], [8.488, 0.614, 19.38], [5.694, 7.586, 21.875], [0.673, 7.694, 19.733], [4.582, 5.836, 21.592], [9.917, 0.595, 17.94], [1.812, 7.585, 23.348], [0.449, 4.089, 21.876], [5.964, 7.602, 19.727], [2.053, 9.34, 19.212], [9.505, 0.586, 23.396], [9.832, 9.34, 21.58], [6.165, 2.088, 17.786], [4.253, 0.58, 23.398], [1.862, 2.345, 21.392], [0.696, 9.326, 17.654], [0.741, 4.091, 19.697], [3.358, 5.363, 17.542], [4.725, 7.715, 18.004], [5.699, 4.088, 21.879], [5.489, 3.798, 16.053], [2.144, 2.302, 19.243], [8.748, 9.28, 17.601], [4.585, 2.338, 21.592], [1.858, 9.336, 21.389], [9.508, 4.086, 23.399], [5.694, 0.586, 21.873], [8.478, 7.622, 19.54], [9.918, 7.602, 18.11], [1.816, 4.088, 23.354], [8.645, 10.444, 13.482], [9.833, 5.838, 21.589], [3.57, 2.232, 17.686], [9.86, 7.067, 15.544], [3.249, 0.577, 19.587], [9.522, 0.946, 15.974], [3.651, 9.864, 14.093], [0.78, 2.437, 15.17], [8.53, 4.155, 19.615], [3.292, 3.971, 19.589], [5.93, 5.759, 15.256], [7.402, 2.44, 15.74], [6.031, 0.882, 15.121], [4.002, 8.048, 14.437], [0.844, 5.983, 17.833], [2.039, 5.86, 15.789], [2.043, 7.76, 11.91], [9.697, 2.838, 13.662], [5.218, 0.415, 13.664], [4.265, 7.281, 16.065], [4.719, 1.219, 12.173], [9.923, 9.473, 14.979]]}, "notes_on_the_results": {"known_limit": "Where our DFT code holds a lanthanide's 4f shell in the core, it uses pslibrary's PAW files with an added f projector. That projector was set by agreement with VASP, so a repeat in VASP isn't wholly independent. "}, "run_times": ["melt and quench of 2 cells with the learned potential PET-MAD, 64 runs (164 atoms): 3,313 to 5,301 s each on 4 vCPUs (AMD EPYC, Intel Xeon).", "r²SCAN relaxation in our DFT code, 128 runs (164 atoms): 157 to 1,051 s each on 16 vCPUs (AMD EPYC, Intel Xeon).", "HSE06 single point in our DFT code, 4 runs (164 atoms): 526 to 1,251 s each on 16 vCPUs (AMD EPYC, Intel Xeon)."]}